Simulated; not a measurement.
{"formula": "HfPd5Pt6", "space_group": "P2/m", "property": "optical response and colour of a metal", "method": {"name": "r²SCAN", "program": "dft", "known_error": "In our tests on 21 metals, its reflectance near 633 nm missed the measured one by 4 percentage points in the median, but by 19 to 28 in copper, TiN and AuAl₂, and in an earlier test by 38 in VN."}, "notes": ["The spectrum is that of independent particles, without local fields or spin–orbit coupling. The free electrons' damping isn't calculated, but taken as 0.1 eV. The transitions between bands are smeared by 0.1 eV, and their lifetimes, which would smooth peaks and dips, are left out.", "A reflectance is a flat surface's at normal incidence, and the colour is that of its mirror reflection in daylight. They and ε are means over polarisations. The film is free-standing and has that mean ε, and the sunlight is AM1.5G. The sphere is far smaller than the wavelength, and a value for a range is a mean over photon energy.", "The lowest plasmon is taken as the first energy at which ε₁ rises through zero with an ε₂ under 2, or under 5 if that zero is sharp."], "structure": {"cell": {"a": 4.858, "b": 5.575, "c": 6.829, "beta": 91}, "sites": [["Hf", "1a", 0, 0, 0], ["Pd", "1b", 0, 0.5, 0], ["Pd", "2m", 0.3336, 0, 0.3319], ["Pd", "2n", 0.3368, 0.5, 0.3302], ["Pt", "2j", 0.5, 0.2505, 0], ["Pt", "4o", 0.1643, 0.2502, 0.6674]], "relaxed_in": "r²SCAN", "starting_structure": "a calculated one from the Alexandria database"}, "values": {"unscreened_plasma_energy_of_free_electrons_eV": 4.89, "least_unscreened_plasma_energy_over_polarisations_eV": 4.26, "polarisation_of_plasmon_and_onset": "in the direction in which the crystal conducts best", "lowest_plasmon_eV": null, "interband_onset_eV": null, "reflectance_percent": {"450 nm": 60, "550 nm": 69, "633 nm": 70, "650 nm": 70}, "permittivity_at_633_nm": {"ε1": -14, "ε2": 23}, "interband_ε2": {"0.5 eV": 123, "0.75 eV": 69, "1 eV": 47, "1.25 eV": 39, "1.5 eV": 32, "2 eV": 23, "3 eV": 12, "5 eV": 6.9}, "plasmonic_quality_−ε1/ε2_at_633_nm": 0.62, "colour_CIELAB": {"L*": 86, "a*": -1, "b*": 6, "C*": 6}, "sunlight_absorbed_by_an_opaque_piece_percent": 28, "daylight_through_a_10_nm_film_percent": 20, "width_of_hyperbolic_range_eV": 0.0, "absorption_of_a_small_sphere_in_water_um2_per_um3": {"400 to 700 nm": 15, "700 to 1350 nm": 3.1}, "mean_interband_ε2_from_800_to_2500_nm": 56}, "ground_state": {"method": "r²SCAN", "program": "dft", "energy_above_hull_meV_per_atom": 11, "magnetic_order": "none"}, "notes_on_the_results": {"notes": ["The free electrons' plasma energy is 4.89 eV (5.4 at 39° from a, 4.9 along b and 4.3 at 38° from c). The plasmon is given for light polarised in the direction in which the crystal conducts best. That polarisation's ε₁ first rises through zero at 8.45 eV, but with an ε₂ of 2.8 that is too damped to count as a plasmon. With such a loss a zero counts only if its width is under a fifth of its energy, and this one's width is 4.35 eV. That polarisation has no plasmon up to 24 eV.", "For light polarised in the direction in which the crystal conducts best, the ε₂ of the transitions between bands is already over 1 at 0.3 eV, the lowest energy that is looked at, so no onset is given.", "At 633 nm, depending on the polarisation, the reflectance runs from 68 to 71%, a contrast of 4 points by the unrounded values.", "The absorption of a small sphere of it in water has no strong, clear peak between 0.5 and 5 eV, but rises to 77 μm² per μm³ by 5 eV. The sphere's plasmon needs ε₁ near −3.5 and a small ε₂."]}, "run_times": {"this_property": ["r²SCAN single point with independent-particle optics (12 atoms, 336 k-points, 168-point k-mesh for the optics, 233 bands, k·p interpolation between the k-points): 1.9 min on 16 vCPUs (AMD EPYC)."]}}